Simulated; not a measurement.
{"formula": "MgCd2ZnSe4", "space_group": "I-4", "property": "point defect", "of": {"defect": "Se vacancy"}, "method": {"name": "HSE06 supercell at one k-point, with the atoms held where r²SCAN+rVV10 left them after a search in PBEsol, and corrected for its size", "program": "VASP 6.6.1, with our DFT code for the band gap and the permittivities, and pydefect 0.10.1 for the correction", "known_error": "Seven anion vacancies' levels were 0.5 eV from measured ones on average."}, "notes": ["Charges from +2 to 0 were calculated, in a supercell of 48 atoms whose images lie 11.1 Å apart. There, at one mean-value k-point, away from Γ, VASP relaxed seven defect structures with PBEsol, and then, with r²SCAN+rVV10, the best at each charge that the defect held. A relaxation stops, often at its first step in the second functional, once it is predicted to gain under 4 meV more in the first or 8 meV in the second, and that gain is counted. One that runs out of steps may have up to 50 meV left. The size correction (after Kumagai and Oba) uses a static permittivity of 8.8.", "The remaining notes are on the crystal's structure and ground state.", "The gap in r²SCAN+rVV10 is typically 20 to 30% too narrow, by our tests."], "caution": "Some of these results are doubtful; see the notes after them.", "structure": {"cell": {"a": 5.946, "c": 11.843}, "sites": [["Mg", "2a", 0, 0, 0], ["Cd", "2b", 0, 0, 0.5], ["Cd", "2c", 0, 0.5, 0.25], ["Zn", "2d", 0, 0.5, 0.75], ["Se", "8g", 0.2299, 0.2579, 0.8716]], "relaxed_in": "r²SCAN+rVV10", "starting_structure": "a calculated one from the Open Quantum Materials Database"}, "values": {"host_band_gap_eV": 2.23, "stable_charges": [2, 0], "further_charges_may_be_stable": true, "transition_levels": [{"charges": "+2/0", "above_valence_band_eV": 1.26, "below_conduction_band_eV": 0.96}]}, "ground_state": {"method": "r²SCAN+rVV10", "program": "our DFT code", "energy_above_hull_meV_per_atom": 12, "magnetic_order": "none"}, "notes_on_the_results": {"notes": ["VASP then ran HSE06 on four of the defect's structures and on the perfect cell, with the atoms held. Those are the states that were stable in r²SCAN or might become so, and the hybrid hasn't tested any other charge. The valence-band top is the perfect cell's highest level, moved by r²SCAN's step from its k-point to the true top, and the gap of 2.2 eV is HSE06's by our DFT code.", "As the Fermi level rises through the gap, the defect's charge goes from +2 to 0. (+2/0) lies 1.26 eV above the valence-band top and 0.96 eV below the conduction-band bottom. It takes more than one electron at once (negative U), and there the charge +1 lies 0.45 eV higher. No negative state was found to be stable in the gap.", "Counting from the valence-band top, the study from r²SCAN+rVV10's energies, in the same gap, has (+2/0) at 1.07 eV.", "At a charge of +2, its nearest Zn (at first 2.45 Å away) moves about 0.65 Å outwards, its nearest Mg (at first 2.56 Å away) moves about 0.55 Å outwards, and its 2 nearest Cd (at first 2.64 Å away) move about 0.6 Å outwards. At a charge of 0, its nearest Zn (at first 2.45 Å away) moves about 0.6 Å outwards, its nearest Mg (at first 2.56 Å away) moves about 0.2 Å inwards, and its 2 nearest Cd (at first 2.64 Å away) move about 0.7 Å inwards.", "No run was made at a negative charge, since the search stops where PBEsol shows no level of the defect's own for more electrons, so such a state isn't ruled out."]}, "run_times": {"this_property": ["Our DFT code, r²SCAN single point, 2 runs (8 atoms): 6 s (4×4×4 k-mesh) and 14 s (200 k-points) on 4 vCPUs.", "Our DFT code, r²SCAN single point with band energies, 3 runs (8 atoms): from 11 s (4×4×4 k-mesh, bands at 62 k-points) to 14 s (5×5×5 k-mesh, bands at 4 k-points) on 4 vCPUs, summing to 39 s.", "Our DFT code, HSE06 single point (8 atoms, 4×4×4 k-mesh): 39 s on 16 vCPUs (AMD EPYC).", "Our DFT code, r²SCAN DFPT Γ-point phonons, permittivity and Born charges with their ground state (8 atoms, 75 k-points, further k-points of its own for the field's response): 43 s on 16 vCPUs (AMD EPYC).", "pydefect, finite-size charge corrections, 12 runs: 2 to 4 s each on 4 vCPUs, summing to 30 s.", "Its runs, timed or not, include those on the perfect crystal, and the semilocal search for the defect's structures."]}}